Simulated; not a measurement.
{"formula": "V2Se3", "space_group": "C2/c", "property": "magnetocrystalline anisotropy and orbital moments", "method": {"name": "r²SCAN with spin–orbit coupling, in the projected form, by second variation, summed by tetrahedra, without the spins' canting", "program": "dft", "known_error": "On 20 ferromagnetic metals in our tests, given their measured structures and orders, it had the measured easy direction for 16 and the anisotropy constant within a factor of two for 10, but another order can reverse its sign. r²SCAN has no unique form for spins that can tilt. On 60 random magnets with small cells, in the DFT code but with smearing, older PAW data and coarser k-meshes, the spin–orbit part in its multicollinear form, which we trust less, differed from the projected form's by a median of 21%, and had the other sign for 6."}, "notes": ["These values belong to the calculated collinear order, which may well not be the real one, and another order would have others.", "The anisotropy field is 2K/M, the magnetic hardness is √(K/μ₀M²), and the bound on the energy product is for a coercivity as large as that field.", "The anisotropy is for 0 K, and includes the dipolar energy. We haven't tested the orbital moments against measurements.", "An element's sites are numbered as they come in the structure.", "The remaining notes are on the crystal's structure and ground state.", "Without a U, r²SCAN can turn an insulating sulfide or selenide with moments into a metal, as r²SCAN did GaV₄S₈ in our tests, though most such metals had no gap in HSE06 either.", "r²SCAN can give a metal moments that are too large, or that the real one lacks, and can choose the wrong order.", "r²SCAN's large moments on V made several metals' volumes over 5% too large in our tests."], "structure": {"cell": {"a": 11.203, "b": 6.223, "c": 6.904, "beta": 123.8}, "sites": [["V", "8f", 0.08, 0.2343, 0.0132], ["Se", "4e", 0, 0.4269, 0.25], ["Se", "8f", 0.1697, 0.0858, 0.7725]], "relaxed_in": "r²SCAN", "starting_structure": "a calculated one from the Alexandria database"}, "values": {"anisotropy_constant_MJ_per_m3": 0.071, "anisotropy_energy_meV_per_magnetic_atom": 0.022, "easy_axis": "b", "hard_axis": "[−0.92 0 1]", "direction_is_clear_of_the_k_point_error": true, "anisotropy_field_T": 0.38, "magnetic_hardness_parameter": 0.64, "bound_on_the_energy_product_kJ_per_m3": 43, "spin_magnetisation_T": 0.47, "orbital_moments_μB": {"spins along b": {"V": -0.024, "Se1": 0.014, "Se2": 0.009}, "spins along [0.55 0 1]": {"V": -0.022, "Se1": 0.006, "Se2": 0.011}}}, "ground_state": {"method": "r²SCAN", "program": "dft", "energy_above_hull_meV_per_atom": 33, "magnetic_order": "ferromagnetic"}, "notes_on_the_results": {"notes": ["Spin–orbit coupling is added to the collinear state by second variation. In r²SCAN the spin moments within atomic spheres are V 1.92, Se1 −0.15, Se2 −0.15 μB.", "The easiest direction is b. Spins along [0.55 0 1] cost 0.0223 meV per magnetic atom more, and along [−0.92 0 1], the hardest, 0.3342. The barrier between the first two is K = 0.071 MJ/m³, to within about 0.030 from the k-points and how they are summed.", "In meV per magnetic atom, the energy along [0.55 0 1] less that along b is made of +0.0052 from spin–orbit coupling in second variation with smearing, +0.0187 from removing the smearing and −0.0016 from the dipolar fields between the atoms (without a sample's shape). Half the change in each element's spin–orbit energy is V −0.0135, Se +0.0125. That splits what two elements cause together equally between them, and would add up to the first part if second order were exact. Here the shares add up to −0.0009, which is far from it, so they are at best a rough guide to which element causes the anisotropy.", "Orbital moments are means over a site's atoms, projected on orthogonalised (Löwdin) atomic orbitals, in second variation, and positive where parallel to the atom's spin.", "The dipolar part is summed over the spin density of the run without spin–orbit coupling. It leaves out each atom's field on itself, taking an atom to be all the points that lie nearest to it.", "In its projected form, r²SCAN sees the spin density only along the direction that is being tested, so a tilt of the spins away from that direction has no exchange field. Symmetry lets the spins cant when they lie along some of these directions. The projected form leaves out the energy of that canting, which can exceed the whole anisotropy, and reverse its sign.", "The finest k-mesh has 1,568 points. The directions' energies are summed on it by tetrahedra, which have no smearing but converge more slowly with the k-mesh. The density, the spin and orbital moments and the elements' shares have a Gaussian smearing of 0.1 eV. The PAW data and the cutoff, of 495 eV, are the defaults of the DFT code.", "The remaining notes are on the crystal's structure and ground state.", "Another structure of this formula, one built by analogy in space group P-1, lies 29 meV per atom below the crystal."]}, "run_times": {"this_property": ["r²SCAN single point (10 atoms, 196 k-points, spin-polarised): 16 s on 8 vCPUs (Intel Xeon).", "NumPy and SciPy, dipolar sum over the spin density: 3 s on 8 vCPUs (Intel Xeon).", "r²SCAN single point with force-theorem magnetic anisotropy, continued from the converged state (10 atoms, 196 k-points, 1,568-point k-mesh for the non-self-consistent bands, spin-polarised): 2.7 min on 8 vCPUs (Intel Xeon).", "Together these used 24 vCPU-minutes."]}}